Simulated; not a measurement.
{"formula": "Mg3FeCl8", "space_group": "C2/m", "property": "one free layer's structure and bands, and the energy to peel it off the crystal", "method": {"name": "r²SCAN+U+rVV10 (U = 2.5 eV on Fe), with HSE06 for the gap that is marked so", "program": "dft", "known_error": "Layers with moments or a Hubbard U are all but untested against measurement, and in our tests of r²SCAN+rVV10 on others its exfoliation energies lay within the wide scatter of measurements for three crystals and 35% under the one measurement for a fourth, the gaps of 11 monolayers were on average a fifth narrower than tunnelling spectra give on a substrate (which itself narrows them), and the ionisation energies of three dichalcogenides were within 0.15 eV of the usual values on a substrate, so that with the narrow gaps their affinities came out 0.4 to 0.6 eV too large, while wide-gap BN's ionisation energy was 1.5 eV too small. Those tests were all without HSE06."}, "notes": ["The gap is called direct or indirect in the zone of the layer's magnetic cell.", "Here k is in the reciprocal vectors of the layer's cell.", "The layer's gap and levels depend on the Hubbard U, and on the program: in our tests on three such layers, two programs' gaps differed by 0.03 to 0.5 eV.", "The layer's values leave out spin–orbit coupling.", "The free layer keeps the order of spins that it has within the crystal, and no other was tried.", "The shortest contact between the crystal's layers is Cl–Cl.", "The layer was relaxed with about 14 Å of vacuum between its images, keeping its symmetry, and wasn't tested for distortions or unstable vibrations. Its cell is converged to about 0.3% by its stress, with any steps made between relaxations in fixed cells.", "The space group and the ground state are the bulk crystal's, as are the sizes of the errors in the later notes, though their warnings about the method hold for the layer too.", "The remaining notes are on the crystal's structure and ground state.", "In our tests on five chlorides and bromides, the gap in r²SCAN with a U was up to 1.5 eV too narrow.", "r²SCAN+U+rVV10 can choose the wrong magnetic order, or give one to a crystal that really has none."], "caution": "Some of these results are doubtful; see the notes after them.", "values": {"exfoliation_energy_meV_per_Å2": 11.7, "exfoliation_energy_meV_per_atom": 44, "layer_band_gap_eV": 3.28, "layer_gap_is_direct": true, "layer_valence_top_at": "k = (0.5, −0.5)", "layer_conduction_bottom_at": "k = (0.5, −0.5)", "layer_band_gap_hse06_eV": 3.91, "layer_ionisation_energy_eV": 7.25, "layer_electron_affinity_eV": 3.98, "layer_magnetic_order": "antiferromagnetic", "layer_thickness_between_outermost_nuclei_Å": 2.76, "layer_strain_when_freed_percent": 0.0, "layer_spacing_in_the_crystal_Å": 5.84, "shortest_contact_between_layers_Å": 3.73}, "structure": {"free_layer": {"layer_group_in_its_standard_setting": "c2/m11", "cell": {"a": 7.239, "b": 12.5, "gamma": 90.3}, "columns": ["element", "x", "y", "height_Å", "moment_within_its_sphere_μB"], "atoms": [["Mg", 0.0, 0.0, 0.0, 0.0], ["Mg", 0.0, 0.5, 0.0, 0.0], ["Mg", 0.25, 0.75, 0.0, 0.0], ["Mg", 0.5, 0.0, 0.0, 0.0], ["Mg", 0.5, 0.5, 0.0, 0.0], ["Mg", 0.75, 0.25, 0.0, 0.0], ["Fe", 0.25, 0.25, 0.0, -3.62], ["Fe", 0.75, 0.75, 0.0, 3.62], ["Cl", 0.0012, 0.1674, -1.378, -0.03], ["Cl", 0.2495, 0.4156, -1.378, -0.03], ["Cl", 0.5012, 0.6674, -1.378, 0.03], ["Cl", 0.7495, 0.9156, -1.378, 0.03], ["Cl", 0.2488, 0.9171, -1.371, 0.0], ["Cl", 0.7488, 0.4171, -1.371, 0.0], ["Cl", 0.0014, 0.6662, -1.37, 0.03], ["Cl", 0.5014, 0.1662, -1.37, -0.03], ["Cl", 0.4986, 0.8338, 1.37, 0.03], ["Cl", 0.9986, 0.3338, 1.37, -0.03], ["Cl", 0.2512, 0.5829, 1.371, 0.0], ["Cl", 0.7512, 0.0829, 1.371, 0.0], ["Cl", 0.2505, 0.0844, 1.378, -0.03], ["Cl", 0.4988, 0.3326, 1.378, -0.03], ["Cl", 0.7505, 0.5844, 1.378, 0.03], ["Cl", 0.9988, 0.8326, 1.378, 0.03]], "relaxed_in": "r²SCAN+U+rVV10 (U = 2.5 eV on Fe)"}, "bulk_crystal": {"cell": {"a": 12.556, "b": 7.206, "c": 7.174, "beta": 125.55}, "sites": [["Mg", "2a", 0, 0, 0], ["Mg", "4e", 0.25, 0.25, 0], ["Fe", "2b", 0, 0.5, 0], ["Cl", "4i", 0.2437, 0, 0.2343], ["Cl", "4i", 0.2546, 0, 0.7656], ["Cl", "8j", 0.0049, 0.2519, 0.7645]], "relaxed_in": "r²SCAN+U+rVV10 (U = 2.5 eV on Fe)", "starting_structure": "a guess, made by putting other elements into another crystal's structure, and relaxing or resizing it with learned potentials"}}, "ground_state": {"method": "r²SCAN+U+rVV10", "program": "dft", "energy_above_hull_meV_per_atom": 1, "magnetic_order": "antiferromagnetic"}, "notes_on_the_results": {"notes": ["Where the edges lie is less sure than the gap, since other valleys may come close.", "In HSE06, by the DFT code, at the same positions and without spin–orbit coupling, the layer's gap is 3.91 eV. The crystal's gap in HSE06 is 3.91 eV.", "The cell given is the layer's magnetic one, with 2 times the area of its chemical cell.", "Its electrons with a Hubbard U keep the orbitals that they fill in the crystal.", "The remaining notes are on the crystal's structure and ground state.", "The crystal's structure is within 0.1 Å of space group R-3m.", "The spins lie 7.2 Å or more apart and hardly couple, so they would be paramagnetic at all but the lowest temperatures."]}, "run_times": {"this_property": ["r²SCAN+U+rVV10 single point, 9 runs (24 atoms, spin-polarised): from 44 s (8 k-points, cell with vacuum) to 74 s (40 k-points) on 16 vCPUs (Intel Xeon), summing to 8.9 min.", "r²SCAN+U+rVV10 relaxation in a fixed cell, 4 runs (24 atoms, 8 k-points, spin-polarised, cell with vacuum): from 76 s (3 steps) to 2.9 min (4 steps) on 16 vCPUs (Intel Xeon), summing to 7.0 min.", "r²SCAN+U+rVV10 single point with band energies, 2 runs (24 atoms, 8 k-points, spin-polarised, cell with vacuum): 2.1 min (bands at 14 k-points) and 4.7 min (bands at 36 k-points) on 16 vCPUs (Intel Xeon).", "HSE06 single point with band energies (24 atoms, 4 k-points, bands at 1 k-point, spin-polarised, cell with vacuum): 2.7 min on 32 vCPUs (Intel Xeon).", "HSE06 single point with band energies (24 atoms, 12 k-points, bands at 3 k-points, spin-polarised): 3.4 min on 16 vCPUs (Intel Xeon).", "Together these used 8.4 vCPU-hours."]}}